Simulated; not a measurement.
{"series": "Ions by the loss of OAc from M(OAc)3, in the gas", "what_changes": "the central atom, M", "about": "These values are gathered from the members' own records, and the series may have further members that aren't given here. A pair of members is compared in the methods that have both. The methods disagree on it if two put it in opposite orders, each by more than any stated margin, and it's otherwise too close to tell if one is within that margin. Signs are counted likewise. A percentage is null where the mean size is within the margin. Agreement between methods doesn't show that they're right.", "quantities": [{"quantity": "the threshold at 0 K of dissociative attachment, with the electron on what is lost, in eV", "methods_and_checks": ["A threshold is the least energy that an electron has to bring for the parts at rest, with no barrier or resonance calculated, and a negative one means that the step gives out energy. Single points in PySCF, in a triple-zeta basis with diffuse functions (quadruple zeta for CCSD(T)), on ωB97X-D3(BJ) structures, with a shared spin–orbit shift and, unless the value is vertical, zero-point energy. A member may never have been made. Each ion has the lowest form that any start reached. Other isomers weren't searched for, and may lie lower. Thresholds of attachment aren't checked against measurements."], "members": [{"member": "e⁻ + Sc(OAc)3 → Sc(OAc)2 + OAc⁻", "ωB97M-V": 2.56, "PBE0-D3(BJ)": 2.5, "r²SCAN-D4": 2.6, "B2GP-PLYP-D3(BJ)": 2.73}, {"member": "e⁻ + Y(OAc)3 → Y(OAc)2 + OAc⁻", "ωB97M-V": 3.03, "PBE0-D3(BJ)": 2.86, "r²SCAN-D4": 2.85, "B2GP-PLYP-D3(BJ)": 3.03}, {"member": "e⁻ + La(OAc)3 → La(OAc)2 + OAc⁻", "ωB97M-V": 2.88, "PBE0-D3(BJ)": 2.7, "r²SCAN-D4": 2.67, "B2GP-PLYP-D3(BJ)": 2.86}, {"member": "e⁻ + Cr(OAc)3 → Cr(OAc)2 + OAc⁻", "ωB97M-V": 0.39, "PBE0-D3(BJ)": 0.34, "r²SCAN-D4": 0.83, "B2GP-PLYP-D3(BJ)": 0.29}, {"member": "e⁻ + Mo(OAc)3 → Mo(OAc)2 + OAc⁻", "ωB97M-V": 1.06, "PBE0-D3(BJ)": 0.94, "r²SCAN-D4": 1.1, "B2GP-PLYP-D3(BJ)": 1.0}, {"member": "e⁻ + Fe(OAc)3 → Fe(OAc)2 + OAc⁻", "ωB97M-V": -0.39, "PBE0-D3(BJ)": -0.25, "r²SCAN-D4": 0.3, "B2GP-PLYP-D3(BJ)": -0.4}, {"member": "e⁻ + Ru(OAc)3 → Ru(OAc)2 + OAc⁻", "ωB97M-V": 0.14, "PBE0-D3(BJ)": 0.13, "r²SCAN-D4": 0.42, "B2GP-PLYP-D3(BJ)": 0.12}, {"member": "e⁻ + Co(OAc)3 → Co(OAc)2 + OAc⁻", "ωB97M-V": -1.01, "PBE0-D3(BJ)": -1.12, "r²SCAN-D4": -0.2, "B2GP-PLYP-D3(BJ)": -1.32}, {"member": "e⁻ + Rh(OAc)3 → Rh(OAc)2 + OAc⁻", "ωB97M-V": -0.22, "PBE0-D3(BJ)": -0.16, "r²SCAN-D4": 0.19, "B2GP-PLYP-D3(BJ)": -0.13}, {"member": "e⁻ + Ir(OAc)3 → Ir(OAc)2 + OAc⁻", "ωB97M-V": 0.22, "PBE0-D3(BJ)": 0.24, "r²SCAN-D4": 0.38, "B2GP-PLYP-D3(BJ)": 0.2}, {"member": "e⁻ + Al(OAc)3 → Al(OAc)2 + OAc⁻", "ωB97M-V": 2.97, "PBE0-D3(BJ)": 2.68, "r²SCAN-D4": 2.73, "B2GP-PLYP-D3(BJ)": 2.81}, {"member": "e⁻ + Ga(OAc)3 → Ga(OAc)2 + OAc⁻", "ωB97M-V": 1.43, "PBE0-D3(BJ)": 1.34, "r²SCAN-D4": 1.38, "B2GP-PLYP-D3(BJ)": 1.48}, {"member": "e⁻ + In(OAc)3 → In(OAc)2 + OAc⁻", "ωB97M-V": 1.0, "PBE0-D3(BJ)": 0.88, "r²SCAN-D4": 0.91, "B2GP-PLYP-D3(BJ)": 0.97}], "agreement": {"margin": 0.05, "all methods": {"on_each_member's_sign": {"agree": 11, "disagree": 2}, "on_each_pair's_order": {"agree": 74, "disagree": 1, "too_close_to_tell": 3}}, "PBE0-D3(BJ) against ωB97M-V": {"on_each_member's_sign": {"agree": 13, "disagree": 0}, "on_each_pair's_order": {"agree": 77, "disagree": 0, "too_close_to_tell": 1}, "mean_difference": -0.0754, "mean_absolute_difference_as_percent_of_the_mean_size": 8.2, "mean_absolute_difference_in_changes_between_members_as_percent_of_their_mean_size": 7.9}, "r²SCAN-D4 against ωB97M-V": {"on_each_member's_sign": {"agree": 11, "disagree": 2}, "on_each_pair's_order": {"agree": 76, "disagree": 1, "too_close_to_tell": 1}, "mean_difference": 0.162, "mean_absolute_difference_as_percent_of_the_mean_size": 21.0, "mean_absolute_difference_in_changes_between_members_as_percent_of_their_mean_size": 24.4}, "B2GP-PLYP-D3(BJ) against ωB97M-V": {"on_each_member's_sign": {"agree": 13, "disagree": 0}, "on_each_pair's_order": {"agree": 76, "disagree": 0, "too_close_to_tell": 2}, "mean_difference": -0.0323, "mean_absolute_difference_as_percent_of_the_mean_size": 6.0, "mean_absolute_difference_in_changes_between_members_as_percent_of_their_mean_size": 7.8}}}, {"quantity": "the threshold at 0 K of dissociative ionisation, in eV", "methods_and_checks": ["A threshold is the least energy that an electron has to bring for the parts at rest, with no barrier or resonance calculated, and a negative one means that the step gives out energy. Single points in PySCF, in a triple-zeta basis with diffuse functions (quadruple zeta for CCSD(T)), on ωB97X-D3(BJ) structures, with a shared spin–orbit shift and, unless the value is vertical, zero-point energy. A member may never have been made. Each ion has the lowest form that any start reached. Other isomers weren't searched for, and may lie lower. The check that follows covers only the members that are marked as within it. On 16 measured thresholds of dissociative ionisation (of halomethanes, three hydrides and three carbonyls), ωB97M-V is off by a mean of 0.25 eV (2.1%), which passes the limit of 3% that was set beforehand, as do its trends."], "members": [{"member": "e⁻ + Sc(OAc)3 → Sc(OAc)2⁺ + OAc + 2 e⁻", "ωB97M-V": 11.4, "PBE0-D3(BJ)": 11.06, "r²SCAN-D4": 10.96, "B2GP-PLYP-D3(BJ)": 11.44}, {"member": "e⁻ + Y(OAc)3 → Y(OAc)2⁺ + OAc + 2 e⁻", "ωB97M-V": 11.37, "PBE0-D3(BJ)": 11.06, "r²SCAN-D4": 10.94, "B2GP-PLYP-D3(BJ)": 11.36}, {"member": "e⁻ + La(OAc)3 → La(OAc)2⁺ + OAc + 2 e⁻", "ωB97M-V": 10.92, "PBE0-D3(BJ)": 10.62, "r²SCAN-D4": 10.44, "B2GP-PLYP-D3(BJ)": 10.93}, {"member": "e⁻ + Mo(OAc)3 → Mo(OAc)2⁺ + OAc + 2 e⁻", "ωB97M-V": 11.57, "PBE0-D3(BJ)": 11.2, "r²SCAN-D4": 11.1, "B2GP-PLYP-D3(BJ)": 11.45}, {"member": "e⁻ + Fe(OAc)3 → Fe(OAc)2⁺ + OAc + 2 e⁻", "ωB97M-V": 11.13, "PBE0-D3(BJ)": 10.75, "r²SCAN-D4": 10.65, "B2GP-PLYP-D3(BJ)": 11.07}, {"member": "e⁻ + Ru(OAc)3 → Ru(OAc)2⁺ + OAc + 2 e⁻", "ωB97M-V": 11.36, "PBE0-D3(BJ)": 10.91, "r²SCAN-D4": 10.89, "B2GP-PLYP-D3(BJ)": 11.13}, {"member": "e⁻ + Co(OAc)3 → Co(OAc)2⁺ + OAc + 2 e⁻", "note": "ωB97M-V lies 0.37 eV outside the other functionals' range for this value, so the main value is unsure. In smaller compounds of transition metals where it did so, CCSD(T) usually lay towards the others. In B2GP-PLYP-D3(BJ), Co(OAc)2⁺ slid away from the electronic state that it started in.", "ωB97M-V": 11.07, "PBE0-D3(BJ)": 10.44, "r²SCAN-D4": 10.62, "B2GP-PLYP-D3(BJ)": 10.7}, {"member": "e⁻ + Rh(OAc)3 → Rh(OAc)2⁺ + OAc + 2 e⁻", "note": "The methods disagree on the spin of Rh(OAc)2⁺: the triplet is lower in PBE0-D3(BJ) and r²SCAN-D4, by up to 0.13 eV. The relaxed Rh(OAc)2⁺ is taken as the singlet in every method.", "ωB97M-V": 11.67, "PBE0-D3(BJ)": 11.38, "r²SCAN-D4": 11.35, "B2GP-PLYP-D3(BJ)": 11.55}, {"member": "e⁻ + Ir(OAc)3 → Ir(OAc)2⁺ + OAc + 2 e⁻", "ωB97M-V": 11.43, "PBE0-D3(BJ)": 11.11, "r²SCAN-D4": 10.97, "B2GP-PLYP-D3(BJ)": 11.36}, {"member": "e⁻ + Al(OAc)3 → Al(OAc)2⁺ + OAc + 2 e⁻", "ωB97M-V": 11.47, "PBE0-D3(BJ)": 11.18, "r²SCAN-D4": 11.13, "B2GP-PLYP-D3(BJ)": 11.37}, {"member": "e⁻ + Ga(OAc)3 → Ga(OAc)2⁺ + OAc + 2 e⁻", "ωB97M-V": 11.08, "PBE0-D3(BJ)": 10.78, "r²SCAN-D4": 10.77, "B2GP-PLYP-D3(BJ)": 11.05}, {"member": "e⁻ + In(OAc)3 → In(OAc)2⁺ + OAc + 2 e⁻", "ωB97M-V": 11.11, "PBE0-D3(BJ)": 10.79, "r²SCAN-D4": 10.76, "B2GP-PLYP-D3(BJ)": 11.05}], "agreement": {"margin": 0.05, "all methods": {"on_each_member's_sign": {"agree": 12, "disagree": 0}, "on_each_pair's_order": {"agree": 49, "disagree": 2, "too_close_to_tell": 15}}, "PBE0-D3(BJ) against ωB97M-V": {"on_each_member's_sign": {"agree": 12, "disagree": 0}, "on_each_pair's_order": {"agree": 53, "disagree": 1, "too_close_to_tell": 12}, "mean_difference": -0.358, "mean_absolute_difference_as_percent_of_the_mean_size": 3.2, "mean_absolute_difference_in_changes_between_members_as_percent_of_their_mean_size": 34.5}, "r²SCAN-D4 against ωB97M-V": {"on_each_member's_sign": {"agree": 12, "disagree": 0}, "on_each_pair's_order": {"agree": 53, "disagree": 0, "too_close_to_tell": 13}, "mean_difference": -0.417, "mean_absolute_difference_as_percent_of_the_mean_size": 3.7, "mean_absolute_difference_in_changes_between_members_as_percent_of_their_mean_size": 27.5}, "B2GP-PLYP-D3(BJ) against ωB97M-V": {"on_each_member's_sign": {"agree": 12, "disagree": 0}, "on_each_pair's_order": {"agree": 51, "disagree": 2, "too_close_to_tell": 13}, "mean_difference": -0.0933, "mean_absolute_difference_as_percent_of_the_mean_size": 0.9, "mean_absolute_difference_in_changes_between_members_as_percent_of_their_mean_size": 44.8}}}, {"quantity": "the threshold at 0 K of dissociative attachment, with the electron on what remains, in eV", "methods_and_checks": ["A threshold is the least energy that an electron has to bring for the parts at rest, with no barrier or resonance calculated, and a negative one means that the step gives out energy. Single points in PySCF, in a triple-zeta basis with diffuse functions (quadruple zeta for CCSD(T)), on ωB97X-D3(BJ) structures, with a shared spin–orbit shift and, unless the value is vertical, zero-point energy. A member may never have been made. Each ion has the lowest form that any start reached. Other isomers weren't searched for, and may lie lower. Thresholds of attachment aren't checked against measurements."], "members": [{"member": "e⁻ + Sc(OAc)3 → Sc(OAc)2⁻ + OAc", "ωB97M-V": 5.77, "PBE0-D3(BJ)": 5.52, "r²SCAN-D4": 5.43, "B2GP-PLYP-D3(BJ)": 5.75}, {"member": "e⁻ + Y(OAc)3 → Y(OAc)2⁻ + OAc", "ωB97M-V": 5.84, "PBE0-D3(BJ)": 5.56, "r²SCAN-D4": 5.44, "B2GP-PLYP-D3(BJ)": 5.73}, {"member": "e⁻ + La(OAc)3 → La(OAc)2⁻ + OAc", "ωB97M-V": 5.73, "PBE0-D3(BJ)": 5.44, "r²SCAN-D4": 5.21, "B2GP-PLYP-D3(BJ)": 5.58}, {"member": "e⁻ + Mo(OAc)3 → Mo(OAc)2⁻ + OAc", "note": "The methods disagree on the spin of Mo(OAc)2⁻: the quartet is lower in ωB97M-V, by up to 0.11 eV. The relaxed Mo(OAc)2⁻ is taken as the sextet in every method.", "ωB97M-V": 4.05, "PBE0-D3(BJ)": 3.64, "r²SCAN-D4": 3.63, "B2GP-PLYP-D3(BJ)": 3.89}, {"member": "e⁻ + Fe(OAc)3 → Fe(OAc)2⁻ (rearranged) + OAc", "note": "Fe(OAc)2⁻ has 2 stretched or broken Fe–O bonds (3.28, 3.31 Å). So this value isn't comparable with an intact ion's. In the reference determinant of B2GP-PLYP-D3(BJ), Fe(OAc)2⁻ is a mixture of spins (⟨S²⟩ is 4.25, against 3.75 for a pure quartet), which makes B2GP-PLYP-D3(BJ) less sure.", "ωB97M-V": 1.95, "PBE0-D3(BJ)": 1.97, "r²SCAN-D4": 2.19, "B2GP-PLYP-D3(BJ)": 2.06}, {"member": "e⁻ + Ru(OAc)3 → Ru(OAc)2⁻ + OAc", "ωB97M-V": 2.22, "PBE0-D3(BJ)": 2.19, "r²SCAN-D4": 2.28, "B2GP-PLYP-D3(BJ)": 2.09}, {"member": "e⁻ + Co(OAc)3 → Co(OAc)2⁻ (rearranged) + OAc", "note": "Co(OAc)2⁻ has 2 stretched or broken Co–O bonds (2.91 Å). So this value isn't comparable with an intact ion's. In the reference determinant of B2GP-PLYP-D3(BJ), Co(OAc)2⁻ is a mixture of spins (⟨S²⟩ is 2.39, against 2.00 for a pure triplet), which makes B2GP-PLYP-D3(BJ) less sure.", "ωB97M-V": 1.18, "PBE0-D3(BJ)": 0.9, "r²SCAN-D4": 1.53, "B2GP-PLYP-D3(BJ)": 0.85}, {"member": "e⁻ + Rh(OAc)3 → Rh(OAc)2⁻ + OAc", "ωB97M-V": 1.31, "PBE0-D3(BJ)": 1.35, "r²SCAN-D4": 1.57, "B2GP-PLYP-D3(BJ)": 1.29}, {"member": "e⁻ + Ir(OAc)3 → Ir(OAc)2⁻ + OAc", "ωB97M-V": 2.29, "PBE0-D3(BJ)": 2.15, "r²SCAN-D4": 2.14, "B2GP-PLYP-D3(BJ)": 2.07}, {"member": "e⁻ + Al(OAc)3 → Al(OAc)2⁻ (rearranged) + OAc", "note": "Al(OAc)2⁻ has 2 stretched or broken Al–O bonds (3.41 Å). So this value isn't comparable with an intact ion's.", "ωB97M-V": 4.88, "PBE0-D3(BJ)": 4.63, "r²SCAN-D4": 4.68, "B2GP-PLYP-D3(BJ)": 4.79}, {"member": "e⁻ + Ga(OAc)3 → Ga(OAc)2⁻ (rearranged) + OAc", "note": "Ga(OAc)2⁻ has 1 stretched or broken Ga–O bond (4.12 Å). So this value isn't comparable with an intact ion's.", "ωB97M-V": 2.29, "PBE0-D3(BJ)": 2.1, "r²SCAN-D4": 2.09, "B2GP-PLYP-D3(BJ)": 2.33}, {"member": "e⁻ + In(OAc)3 → In(OAc)2⁻ + OAc", "ωB97M-V": 1.61, "PBE0-D3(BJ)": 1.35, "r²SCAN-D4": 1.31, "B2GP-PLYP-D3(BJ)": 1.45}], "agreement": {"margin": 0.05, "all methods": {"on_each_member's_sign": {"agree": 12, "disagree": 0}, "on_each_pair's_order": {"agree": 55, "disagree": 5, "too_close_to_tell": 6}}, "PBE0-D3(BJ) against ωB97M-V": {"on_each_member's_sign": {"agree": 12, "disagree": 0}, "on_each_pair's_order": {"agree": 60, "disagree": 1, "too_close_to_tell": 5}, "mean_difference": -0.193, "mean_absolute_difference_as_percent_of_the_mean_size": 6.2, "mean_absolute_difference_in_changes_between_members_as_percent_of_their_mean_size": 7.4}, "r²SCAN-D4 against ωB97M-V": {"on_each_member's_sign": {"agree": 12, "disagree": 0}, "on_each_pair's_order": {"agree": 56, "disagree": 5, "too_close_to_tell": 5}, "mean_difference": -0.135, "mean_absolute_difference_as_percent_of_the_mean_size": 8.8, "mean_absolute_difference_in_changes_between_members_as_percent_of_their_mean_size": 16.1}, "B2GP-PLYP-D3(BJ) against ωB97M-V": {"on_each_member's_sign": {"agree": 12, "disagree": 0}, "on_each_pair's_order": {"agree": 60, "disagree": 0, "too_close_to_tell": 6}, "mean_difference": -0.103, "mean_absolute_difference_as_percent_of_the_mean_size": 3.9, "mean_absolute_difference_in_changes_between_members_as_percent_of_their_mean_size": 6.5}}}]}